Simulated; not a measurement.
{"property": "formation energy and charge levels of a defect in a 2D semiconductor or insulator", "host": "monolayer GaS (GaSe type)", "formula": "GaS", "defect": "Si on a site of Ga", "symbol": "Si_Ga", "series": ["Atoms on a site of Ga, in monolayer GaS, with what is put in changing", "Monolayers with Si on the site of a cation, with the host changing"], "method": "Plane-wave PAW DFT in our DFT code, on a free-standing monolayer that repeats only in its plane, with no symmetry and no vibrations. r²SCAN+rVV10 made 58 rough relaxations in a cell of 48 sites at one k-point, from different sites, remade bonds, random moves and net spins, and from the lowest neutral shapes among 120 relaxations in the learned potential PET-MAD and in another. r²SCAN+rVV10 relaxed the lowest few at each charge in the main cell of 144 sites at Γ, and HSE06, which has no dispersion here, relaxed the lowest few of those, and each charge's shape at the next. r²SCAN+rVV10 also tried HSE06's lowest. rev-vdW-DF2 relaxed only r²SCAN+rVV10's lowest, or failing that HSE06's. Each of these three functionals has its own lattice, which is held. Forces were brought under 0.025 eV/Å. The charges from −2 to +2 were tried. The screened hybrid is a single point on HSE06's structure. It is r²SCAN with a share of exact exchange that follows the sheet's calculated screening, from 15% at short range to 100% at long range. Spin–orbit coupling is only in the values that name it, which are single points with any moment along the normal. Each listed charge's lowest state in the main cell was tested by our DFT code's search for lower electronic states. A charged cell is corrected to a lone defect by our own form of the dielectric-slab correction (after Komsa and others, Phys. Rev. X 4, 031044), with r²SCAN+rVV10's static polarisabilities and the far atoms' potentials.", "lab_check_and_known_error": "This kind missed its lab check for levels, sites and ionisation energies, and passed it for the type of doping. The levels were measured by tunnelling in Mo and W dichalcogenides on substrates, while these sheets are free, and are themselves uncertain by 0.1 to 0.35 eV. With spin–orbit shifts added, HSE06's one-electron levels missed 21 measured depths by 0.30 eV on average (14% of the gap, against a mark of 10%), mostly by being shallower, and ordered 87% of clearly different pairs rightly. Its charge transition levels missed 12 by 0.29 eV (15%), the screened hybrid's by 0.27 (14%), and both ordered only 55% rightly. HSE06 had the measured type of doping in 24 of 26 cases, and the site, shape or spin in 10 of 14, some of them measured on thicker crystals, and two hosts' ionisation energies missed by 3% on average. Before doubtful measurements were set aside those were 25 of 29, 10 of 15 and, for three hosts, 6%. No formation energy was checked against a measurement. In r²SCAN+rVV10, and mostly in Mo and W dichalcogenides, a cell about twice as large moved formation energies and levels by 0.02 eV on average (under 1% of the mean energy or gap), though a shallow carrier's can move by 0.2. In that functional VASP repeated 49 formation energies to 0.02 eV on average (0.7% of their mean size), and 99 levels to under 0.01 eV (0.3% of the gap). In 59 cases from across this kind, a search with three times the starts found an HSE06 state that was over 0.1 eV lower (4% of a typical gap) at 10 of 195 charges, by up to 0.85 eV, though at none in a Mo or W dichalcogenide.", "definitions": "A defect counts as named while its guests stay near their sites and no other atom leaves its own by most of a bond. Other defects of the same atoms, such as swaps, weren't searched in full. Charge transition levels are thermodynamic, between the lowest shapes and spins found at each charge, and include the weakly screened energy of charging a sheet in vacuum. Of the band gaps, only the screened hybrid's and G₀W₀'s have that energy too, so a level just beyond another method's edge (a negative depth) can be inside a free sheet's gap. The screened hybrid's depths can be a few tenths of an eV too large, as its gap is mostly wider than G₀W₀'s and lacks spin–orbit coupling. A substrate or a dielectric would narrow the gap, and make donors and acceptors shallower. A carrier spreads over the cell if its mean weight on the outer half of the atoms is over 60% of that on all. A charge that is only such a carrier isn't counted, and a method that doesn't hold a charge has no value for its levels. A defect that is positive at mid-gap acts as a donor, and one that is negative as an acceptor, while a neutral one may still be a deep trap. There two charges are given where a level lies within 0.1 eV, and a neutral defect's spread carrier counts as given up. The screening length is 2π times the in-plane polarisability. One-electron levels are Kohn–Sham eigenvalues above that method's valence band, aligned by the far atoms with no charge correction. They're among the ten bands on either side of the last filled one, less those that spread over the cell. Without spin or spin–orbit coupling each holds two electrons. HSE06's solid reservoirs have r²SCAN+rVV10's cells, which are scaled to its own minimum unless they hold layers, chains or molecules. In a limit that is rich in one of the host's elements, the monolayer sets the other's, and no further compound is considered. A method in which the monolayer is unstable against its elements has no such limits. Heights count from the bent sheet, and nearest atoms are in Å from the defect's middle, with z along the normal. Moments are Hirshfeld's. A small v is a vacancy.", "notes": ["At the charge +2, r²SCAN+rVV10 didn't hold a further hole at the defect.", "In r²SCAN+rVV10 the level to the charge -2 lies well inside the conduction band, and isn't listed."], "host_values": {"lattice_constants_Å": {"HSE06": [3.598], "r²SCAN+rVV10": [3.577], "rev-vdW-DF2": [3.61]}, "bonds_in_HSE06_Å": {"Ga–S": [2.33], "Ga–Ga": [2.46]}, "band_gap_eV": {"HSE06": 3.24, "screened hybrid": 4.29, "r²SCAN+rVV10": 2.81, "rev-vdW-DF2": 2.43, "r²SCAN+rVV10 with spin–orbit coupling": 2.8, "G₀W₀ from r²SCAN, on HSE06's structure": 4.25}, "valence_band_from_the_vacuum_eV": {"HSE06": -6.78, "screened hybrid": -7.34, "r²SCAN+rVV10": -6.49, "rev-vdW-DF2": -6.45, "r²SCAN+rVV10 with spin–orbit coupling": -6.49}, "static_screening_length_in_r²SCAN+rVV10_Å": 32.8, "carriers_trapped_by_the_perfect_sheet": {"about": "In the same cells and methods, the sheet with no defect was searched for a pair of holes or of electrons that traps itself, from joined atoms and broken bonds, and in HSE06 for a single carrier, from a few distortions. A positive depth means that they are lower trapped than in the band, and a negative one that the state is metastable. No barrier to trapping was calculated, and none of this was checked against a measurement.", "states": [{"carriers": "two electrons", "structure_in_HSE06": "Of the host's atoms, these have drawn together: Ga–Ga from 4.36 to 2.71 Å. Of the host's atoms, these have drawn apart: Ga–S from 2.33 to 3.26 Å and Ga–S from 2.33 to 3.27 Å.", "transition": "(0/-2)", "below_the_conduction_band_eV": {"HSE06": -0.64, "screened hybrid": -0.13, "r²SCAN+rVV10": -0.77}}, {"carriers": "a hole", "structure_in_HSE06": "No bond is made or broken. The largest moment is 0.12 μB, on Ga.", "transition": "(+1/0)", "above_the_valence_band_eV": {"HSE06": -0.27, "screened hybrid": 0.25}}, {"carriers": "two holes", "structure_in_HSE06": "Of the host's atoms, these have drawn apart: Ga–Ga from 2.46 to 4.32 Å.", "transition": "(+2/0)", "above_the_valence_band_eV": {"HSE06": -0.43, "screened hybrid": 0.01, "r²SCAN+rVV10": -0.83}}]}, "formation_energy_eV_per_formula_unit": {"HSE06": -1.55, "r²SCAN+rVV10": -1.46, "rev-vdW-DF2": -1.28}}, "formation_energy_when_neutral_eV": {"from diamond-structure Si and solid Ga (Cmce)": {"HSE06": 2.12, "r²SCAN+rVV10": 2.03, "rev-vdW-DF2": 1.86}, "on the two limits": "They are lower bounds, since a guest's own compounds with the host's elements may form first, which can raise them by several eV.", "Ga-rich, with Si from diamond-structure Si": {"HSE06": 2.12, "r²SCAN+rVV10": 2.03, "rev-vdW-DF2": 1.86}, "S-rich, with Si from diamond-structure Si": {"HSE06": 0.57, "r²SCAN+rVV10": 0.56, "rev-vdW-DF2": 0.58}}, "charge_with_the_Fermi_level_at_mid_gap": {"HSE06": "+1", "screened hybrid": "+1", "r²SCAN+rVV10": "+1", "rev-vdW-DF2": "+1"}, "charges_stable_within_the_gap": {"HSE06": [1, 0, -1], "screened hybrid": [1, 0, -1]}, "charge_transition_levels": [{"transition": "(+1/0)", "from_the_vacuum_eV": {"HSE06": -4.31, "screened hybrid": -4.36, "r²SCAN+rVV10": -4.4, "rev-vdW-DF2": -4.55, "r²SCAN+rVV10 with spin–orbit coupling": -4.4}, "above_the_valence_band_eV": {"HSE06": 2.47, "screened hybrid": 2.97, "r²SCAN+rVV10": 2.09, "rev-vdW-DF2": 1.9, "r²SCAN+rVV10 with spin–orbit coupling": 2.09}, "below_the_conduction_band_eV": {"HSE06": 0.77, "screened hybrid": 1.32, "r²SCAN+rVV10": 0.71, "rev-vdW-DF2": 0.53, "r²SCAN+rVV10 with spin–orbit coupling": 0.71}}, {"transition": "(0/-1)", "from_the_vacuum_eV": {"HSE06": -4.16, "screened hybrid": -4.19, "r²SCAN+rVV10": -4.1, "rev-vdW-DF2": -4.31, "r²SCAN+rVV10 with spin–orbit coupling": -4.1}, "above_the_valence_band_eV": {"HSE06": 2.61, "screened hybrid": 3.14, "r²SCAN+rVV10": 2.4, "rev-vdW-DF2": 2.14, "r²SCAN+rVV10 with spin–orbit coupling": 2.39}, "below_the_conduction_band_eV": {"HSE06": 0.62, "screened hybrid": 1.15, "r²SCAN+rVV10": 0.41, "rev-vdW-DF2": 0.29, "r²SCAN+rVV10 with spin–orbit coupling": 0.41}}], "agreement_of_the_methods": "HSE06, r²SCAN+rVV10 and rev-vdW-DF2 agree on the sign of the formation energy from the elements, and span 0.26 eV, or 12% of the largest. HSE06, screened hybrid, r²SCAN+rVV10 and rev-vdW-DF2 agree on its charge at mid-gap. From the vacuum, the 4 functionals' (+1/0) levels span 0.24 eV, or 7% of HSE06's gap. From the vacuum, the 4 functionals' (0/-1) levels span 0.21 eV, or 6% of HSE06's gap.", "states": [{"charge": 1, "method": "HSE06", "net_spin_μB": 0, "structure": "One Si lies on a site of Ga, with 3 S at 2.18 Å and 1 Ga at 2.46 Å.", "Bader_charges_e": ["Si +1.76"], "one_electron_levels_in_the_gap_eV": {"HSE06": ["3.07 (×2): empty, 54% on Ga, 39% on S, 7% on Si"], "r²SCAN+rVV10 with spin–orbit coupling": ["2.61 (×4): empty", "2.68 (×2): empty"]}, "charge_correction_eV": 0.78, "nearest_atoms": ["Si 0.00 0.00 1.23", "S 0.00 1.96 2.17", "S -1.70 -0.98 2.17", "S 1.70 -0.98 2.17", "Ga 0.00 0.00 -1.23"]}, {"charge": 0, "method": "HSE06", "net_spin_μB": 1, "structure": "One Si lies 0.06 Å inwards and 0.26 Å sideways from a site of Ga, with 3 S at 2.21 (×2) and 2.32 Å and 1 Ga at 2.41 Å.", "largest_moments_μB": ["Si 0.24", "Ga 0.11", "S 0.07", "S 0.07", "S 0.06", "Ga 0.05", "Ga 0.05"], "Bader_charges_e": ["Si +1.41"], "one_electron_levels_in_the_gap_eV": {"HSE06": ["2.31: up, filled, 39% on S, 37% on Ga, 24% on Si", "3.17: down, empty, 54% on Ga, 39% on S, 7% on Si"], "r²SCAN+rVV10 with spin–orbit coupling": ["2.11: filled", "2.73: empty"]}, "nearest_atoms": ["Si 0.00 0.00 1.13", "S -1.82 -1.05 2.13", "S 1.50 -1.19 2.24", "S -0.28 1.90 2.24", "Ga -0.25 -0.14 -1.26", "Ga 1.58 2.94 1.21", "Ga 3.33 -0.10 1.21", "Ga -1.96 -3.21 1.16", "Ga -3.76 -0.10 1.16"]}, {"charge": -1, "method": "HSE06", "net_spin_μB": 0, "structure": "One Si lies 0.41 Å inwards and 1.09 Å sideways from a site of Ga, with 2 S at 2.22 Å and 3 Ga at 2.36 and 2.76 (×2) Å. From it, that site's other neighbours are 1 S at 3.55 Å.", "Bader_charges_e": ["Si +0.83"], "one_electron_levels_in_the_gap_eV": {"HSE06": ["0.05: filled, 64% on S, 36% on Ga", "0.19: filled, 67% on S, 32% on Ga", "1.43: filled, 37% on S, 32% on Ga, 31% on Si"], "r²SCAN+rVV10 with spin–orbit coupling": ["0.04 (×2): filled", "0.22 (×2): filled", "1.36 (×2): filled"]}, "charge_correction_eV": 0.77, "nearest_atoms": ["Si 0.47 0.27 0.81", "S -0.45 1.73 2.20", "S 1.28 -1.26 2.20", "Ga -0.51 -0.30 -1.27", "S -2.30 -1.33 2.35", "Ga 1.40 2.84 1.23", "Ga 3.16 -0.21 1.23", "Ga 3.13 -0.26 -1.21", "Ga 1.34 2.84 -1.21", "S 3.20 1.85 2.34", "Ga -2.30 -3.30 1.30", "Ga -4.01 -0.35 1.30", "Ga 1.28 -3.38 1.20", "Ga -2.29 2.80 1.20", "S -0.47 1.82 -2.31", "S 1.35 -1.32 -2.31"]}], "lowest_neutral_shapes_of_the_search": [{"method": "r²SCAN+rVV10, roughly, in the small cell", "above_the_lowest_eV": 0.0, "net_spin_μB": 1, "structure": "One Si lies 0.06 Å inwards and 0.30 Å sideways from a site of Ga, with 3 S at 2.22 (×2) and 2.36 Å and 1 Ga at 2.40 Å."}, {"method": "r²SCAN+rVV10, roughly, in the small cell", "above_the_lowest_eV": 0.3, "net_spin_μB": 1, "structure": "One Si lies 0.09 Å outwards from a site of Ga, with 3 S at 2.14 and 2.19 (×2) Å and 1 Ga at 2.46 Å."}], "run_times": ["r²SCAN+rVV10 single point in our DFT code (48 atoms): 14 s on 4 vCPUs (AMD EPYC).", "r²SCAN+rVV10 rough relaxations of the search, up to eight in turn, in our DFT code, 15 runs (48 atoms): 51 to 2,750 s each on 4 vCPUs (AMD EPYC, Intel Xeon).", "relaxations with a learned potential, and not DFT (48 atoms): 8 s on one shared H100.", "relaxations with the learned potential PET-MAD, and not DFT (48 atoms): 109 s on 16 vCPUs (AMD EPYC).", "r²SCAN+rVV10 single point in our DFT code, 5 runs (144 atoms): 38 to 122 s each on 16 vCPUs (AMD EPYC, Intel Xeon).", "r²SCAN+rVV10 relaxation in our DFT code, 9 runs (144 atoms): 61 to 506 s each on 16 vCPUs (AMD EPYC, Intel Xeon).", "HSE06 single point in our DFT code (144 atoms): 14 s on one H200.", "HSE06 relaxation in our DFT code, 2 runs (144 atoms): 12 s each on one H100.", "HSE06 relaxation in our DFT code, 5 runs (144 atoms): 12 to 23 s each on one H200.", "HSE06 search for a lower electronic state in our DFT code, 3 runs (144 atoms): 28 to 39 s each on one H200.", "r²SCAN+rVV10 search for a lower electronic state in our DFT code, 3 runs (144 atoms): 176 to 281 s each on 16 vCPUs (AMD EPYC, Intel Xeon).", "screened hybrid single point in our DFT code (144 atoms): 35 s on one H200.", "screened hybrid single point with a search for a lower electronic state in our DFT code, 3 runs (144 atoms): 37 to 94 s each on one H200.", "rev-vdW-DF2 single point in our DFT code (144 atoms): 43 s on 16 vCPUs (AMD EPYC).", "rev-vdW-DF2 relaxation with a search for a lower electronic state in our DFT code, 3 runs (144 atoms): 59 to 273 s each on 16 vCPUs (AMD EPYC, Intel Xeon).", "r²SCAN+rVV10 spin–orbit single point in our DFT code (144 atoms): 12 s on one H200.", "r²SCAN+rVV10 spin–orbit single point with a search for a lower electronic state in our DFT code, 3 runs (144 atoms): 11 to 28 s each on one H200."]}